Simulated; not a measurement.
{"formula": "Ba2PtZrO6", "space_group": "Fm-3m", "property": "point defect", "of": {"defect": "La on Ba's site"}, "method": {"name": "HSE06 supercell at one k-point, with the atoms held where r²SCAN left them after a search in PBEsol, and corrected for its size", "program": "VASP 6.6.1, with our DFT code for the band gap and the permittivities, and pydefect 0.10.1 for the correction"}, "notes": ["Charges from +1 to −1 were calculated, in a supercell of 60 atoms whose images lie 10.1 Å apart. There, at one mean-value k-point, away from Γ, VASP relaxed ten defect structures with PBEsol, and then, with r²SCAN, the best at each charge that the defect held. A relaxation stops, often at its first step in the second functional, once it is predicted to gain under 4 meV more in the first or 8 meV in the second, and that gain is counted. One that runs out of steps may have up to 50 meV left. The size correction (after Kumagai and Oba) uses a static permittivity of 19.7.", "Only the nearest neighbours are listed, so longer bonds may be left out.", "In such a compound of Pt, HSE06's gap may be too wide as well as too narrow, and the levels' depths err with it.", "The remaining notes are on the crystal's structure and ground state.", "In our tests on compounds of Rh, Ir, Pd, Pt or Au with oxygen or a halogen, the gap in r²SCAN was typically 30 to 50% narrower than HSE06's, which may itself be too wide.", "With spin–orbit coupling a gap in r²SCAN is usually too narrow, so it needn't be nearer the real one than the gap without."], "caution": "Some of these results are doubtful; see the notes after them.", "values": {"host_band_gap_eV": 3.31, "stable_charges": [1, 0], "further_charges_may_be_stable": true, "transition_levels": [{"charges": "+1/0", "above_valence_band_eV": 2.81, "below_conduction_band_eV": 0.5}]}, "structure": {"cell": {"a": 8.211}, "sites": [["Ba", "8c", 0.25, 0.25, 0.25], ["Pt", "4a", 0, 0, 0], ["Zr", "4b", 0.5, 0.5, 0.5], ["O", "24e", 0.2464, 0, 0]], "relaxed_in": "r²SCAN", "starting_structure": "a calculated one from the Alexandria database"}, "ground_state": {"method": "r²SCAN", "program": "our DFT code", "energy_above_hull_meV_per_atom": 0, "magnetic_order": "none"}, "notes_on_the_results": {"notes": ["VASP then ran HSE06 on two of the defect's structures and on the perfect cell, with the atoms held. Those are the states that were stable in r²SCAN or might become so, with any other spin that lay lowest in PBEsol but that neither of the two could hold, and the hybrid hasn't tested any other charge. The valence-band top is the perfect cell's highest level, moved by r²SCAN's step from its k-point to the true top, and the gap of 3.3 eV is HSE06's by our DFT code. These values leave out spin–orbit coupling, which narrows the ground state's gap by 0.12 eV.", "As the Fermi level rises through the gap, the defect's charge goes from +1 to 0. (+1/0) lies 2.81 eV above the valence-band top and 0.50 eV below the conduction-band bottom. No negative state was found to be stable in the gap (but no starting structure put a second electron into the first one's distortion).", "Counting from the valence-band top, the study from r²SCAN's energies, in the same gap, has (+1/0) at 2.70 eV. That study's energy at a charge of 0 isn't plain r²SCAN's, whose self-interaction tends to spread a carrier. The trapped electron's energy is taken from its orbital, as calculated in the same structure without that carrier.", "At a charge of +1, it has 12 O at 2.77 to 2.81 Å, where Ba had 12 O at 2.90 Å. At a charge of 0, with one unpaired electron and 61% of the atoms' spin on one Pt, it has 12 O at 2.60 to 2.91 Å, where Ba had 12 O at 2.90 Å.", "With self-interaction taken out, the study in r²SCAN traps an electron 0.61 eV from the conduction-band bottom, at a charge of 0. Methods can differ by half an eV or more on such a carrier, even on one structure.", "Where La has a partly filled d or f shell, its levels are less sure, since its structures and spins come from semilocal functionals, and a hybrid too can misplace such a shell. At a charge of −1 the extra electrons spread widely from each of the search's usual starting structures that settled in PBEsol, whose conduction band lies too low. So four distorted starting structures were relaxed again at a k-point where that band lies 0.26 eV higher. None gave a settled structure with those electrons localised in the gap. A DX centre isn't ruled out."], "on_the_method": {"known_error": "Twenty donors' levels were 0.13 eV from measured ones on average, but the eight deeper than 0.1 eV were 0.3 off and the worst 1.2."}}, "run_times": {"this_property": ["Our DFT code, HSE06 single point (10 atoms, 4×4×4 k-mesh): 10 s on 16 vCPUs (AMD EPYC).", "Our DFT code, r²SCAN single point with band energies (10 atoms, 5×5×5 k-mesh, bands at 4 k-points): 10 s on 4 vCPUs (Intel Xeon).", "Our DFT code, r²SCAN DFPT Γ-point phonons, permittivity and Born charges with their ground state (10 atoms, 5×5×5 k-mesh, further k-points of its own for the field's response): 25 s on 16 vCPUs (AMD EPYC).", "pydefect, finite-size charge corrections, 17 runs: 1 to 3 s each on 4 vCPUs (AMD EPYC), summing to 37 s.", "Its runs, timed or not, include those on the perfect crystal, and the semilocal search for the defect's structures."]}}